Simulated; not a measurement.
{"title": "Selective deposition: binding and first reactions of Ru(EtCp)₂ [bis(ethylcyclopentadienyl)ruthenium] on Ge(100)-(2×1), with one H on each dimer atom", "notation": "A star marks what is bound to the surface. EtCp is ethylcyclopentadienyl.", "series": [{"series": "Selective deposition: Ru(EtCp)₂ [bis(ethylcyclopentadienyl)ruthenium] on each surface", "what_changes": "the surface"}, {"series": "Selective deposition: each precursor on Ge(100)-(2×1), with one H on each dimer atom", "what_changes": "the precursor"}], "method": {"slab": "The slab was cut from the bulk crystal, with 7 atomic layers and an H-capped back. The lowest 2 layers and their H are held. For this record DFT relaxed all but the 32 held atoms of the slab's 80 (Ge₅₆H₂₄), in a periodic cell of 11.31 by 11.31 Å at 90° (1.28 nm²) that is 32.5 Å high.", "dft": "Plane-wave PAW DFT, with a cutoff of 510 eV (around which the plane waves fade out), a 2×2 mesh of k-points shifted from Γ by 0.5 and 0.5 of a step, Gaussian smearing of 0.01 eV and a dipole correction. Each gas is one molecule in a box, at the same cutoff. Structures were converged on r²SCAN+rVV10's own forces, to 0.03 eV/Å unless a doubt says otherwise, by our optimiser, in which a learned potential only chooses the next point. Each energy is then a single point with a search for lower electronic states, magnetic ones included. The values in HSE06-D3(BJ), optB88-vdW, rev-vdW-DF2 and ωB97M-V are such single points on r²SCAN+rVV10's structures, and not those methods' own minima or saddles. ωB97M-V was run only where r²SCAN+rVV10 gives the slab a gap of over 1.2 eV in all the states concerned.", "search_for_poses": "Poses of the whole molecule were proposed by the learned potential PET-MAD-S 1.6.0 and another learned potential, from 240 starts and by brief heating. DFT relaxed 7 of the lowest. The bound state is the lowest that stayed whole, of those and of the reactions' own starts, and a lower one may exist.", "search_for_reactions": "The sorts of reaction were chosen by rule, from the molecule's groups and the face's sites. Each was searched with the potential PET-MAD (PET-MAD-S 1.6, learned from r²SCAN without spin), with D3(BJ) added, from many docked starts at a few sites of each kind and from the lowest poses, by climbing from half-made bonds and by driving them. A second search with a learned potential proposed further paths. DFT followed the likeliest paths of the likeliest sorts, going by their tops and by how firmly their products are held. A product is its own path's, and a lower one may lie at another site. A saddle has a negative curvature in DFT, and was followed down on both sides. No barrier was searched for between the gas, the bound state and a path's own start. A lower path, or another reaction altogether, may exist.", "warnings": "The optimiser's points go through the program's interface for dynamics, which can warn of a trajectory's energy whenever the search jumps to an unrelated structure. A real change of electronic state at a given structure shows against its single point, and is then listed as a doubt.", "states": "All of these are r²SCAN+rVV10's, unless a key names another method. An atom's number is its place in the cell, and a bonded neighbour is any atom within about 1.3 times the sum of the covalent radii, which at a saddle can be a mere contact. Energies count from the surface before the step, with any arriving gas far away. An imaginary wavenumber is from DFT's curvature along a direction that the optimiser's model gave, so its size is a lower limit. Bader's charges are left out where their basins were doubtful, and on a slab with covalent bonds between like atoms, where their signs can mislead. Löwdin's are on another scale, and are too positive by the electrons that their orbitals miss, as their mean shows. A slab's gap and edges are those of the whole thin slab at its k-points, surface states and underside included, so they aren't the material's own. Those points omit Γ, so they can overstate even the slab's gap, and serve only to compare states. Where a molecule has no bound empty level, its LUMO is a state of its box. The dipole is the whole cell's, and is positive where its positive end is on top. Lists of vibrations hold the other atoms still, and so can give a smaller imaginary one. Positions are those of the molecule and the atoms that hold it, with the vacuum along +z."}, "known_errors": ["This method's transition states missed our check against measurements: r²SCAN+rVV10 put 18 of 19, mostly of small molecules on silicon and metals, lower against the gas than experiments do, and was off by 0.38 eV on average (76% of their mean size, or 3.7 decades in a rate at 250 °C), and rev-vdW-DF2 by 0.30 eV (59%). A second check judged r²SCAN+rVV10's mean errors by pass marks that we fixed beforehand. Its measurements are mostly of small molecules, and its desorptions mostly of weakly bound ones, near 200 K. The 55 free-energy barriers to desorption from metals were 22% off, mostly too high, which passes, but is no better than guessing one value for all (rev-vdW-DF2 was 30% off, mostly too low, and misses). Without Au and Ag r²SCAN+rVV10's error is 32%, which would miss. The 31 on bare oxides and graphite were 18% off, which passes (rev-vdW-DF2 was 29% off, and misses). The 20 prefactors of desorption were 1.5 decades off, mostly too high, which only just passes, but is no better than guessing one value for all. The 16 free-energy barriers to a first reaction on metals were 26% off, mostly too low, which misses (rev-vdW-DF2 was 26% off, mostly too low, and misses). The 14 free-energy barriers to a layer's decomposition on metals were 51% off, mostly too high, which misses, and is no better than guessing one value for all (rev-vdW-DF2 was 50% off, and misses). The worst was four times too high, in a perfect layer that left its fragments no free site, and 3 more layers gave no value. The 10 chances that a precursor reacts at a collision were 4.2 decades off, too high in 8, which misses, and is no better than guessing one value for all (rev-vdW-DF2 was 4.0 decades off, too high in 8, and misses). About half of those references are our estimates from the dose that saturates a face, whereas the calculation is for its best site. The 12 chances that H₂ or CH₄ reacts at a collision with a metal were 1.6 decades off, too high in 12, which passes (rev-vdW-DF2 was 1.0 decades off, too high in 10, and passes). The 43 full layers' densities were 27% off, which misses. On metals the outcome was right for 42 of 43 molecules that react on heating, and 18 of 27 that leave whole, which misses. Another 5 of its slowest cases hadn't ended. No rate was checked for a precursor of Mo, Ru or Hf, on a native oxide, or for any precursor on a layer.", "In r²SCAN+rVV10, 39 bound states moved by 0.02 eV on average (1% of the binding), and by 0.2 eV at most. The tops of 34 fastest reactions moved by 0.11 eV (11% of the barrier): four were lower by 0.1 to 0.5 eV, and three were higher, the worst by 0.8 and 1.2 eV. Once a slower reaction's top fell by 0.5 eV, which made it the fastest. Both searches share their potentials and their rules for sites, so they can miss the same path.", "Outside the rates, energies are electronic ones, extrapolated to no smearing, with no zero-point, thermal or entropy terms and no spin–orbit coupling. They hold for this slab and coverage, and the slab's size wasn't varied for this case.", "The face is one ideal slab, without steps, defects or impurities other than any that its description names, and it carries one such molecule in each cell.", "These are calculated steps on ideal slabs, and no forecast of whether or where a film grows, even where the methods agree. A rule that we built on such steps called 22 of 50 published cases of selective deposition rightly (44%), where always saying “no selectivity” gets 25.", "Our H-terminated Ge(100) is taken to keep all its H, but a dimer's loss of H₂ costs only 1.3 eV on average in r²SCAN+rVV10. So a hot face has some bare dimers, whose reactions are left out, and can outweigh those that are given."], "binding": {"value": {"quantity": "adsorption energy, which is negative where it binds. With its sign turned it's the barrier to desorption, if none lies in the way of adsorption", "eV": {"r²SCAN+rVV10": -0.66, "HSE06-D3(BJ)": -0.85, "optB88-vdW": -0.86, "rev-vdW-DF2": -0.61, "ωB97M-V": -0.8}, "agreement": "The slab's 5 methods with dispersion agree on the sign, and span 0.25 eV, or 38% of r²SCAN+rVV10's value."}, "relaxed_poses_above_the_lowest_in_r²SCAN+rVV10_eV": "0.00, 0.00, 0.01, 0.02, 0.04, 0.05, 0.65 (it reacted). These are the relaxations' own energies, before any search for a lower magnetic state.", "held_by": "no bond or hydrogen bond, going by distances", "shortest_distances_Å": {"its Ru to the face's H": 3.03}, "states": {"the surface alone": {"bonded_neighbours_Å": {"Ge53": "H77 1.54, Ge45 2.45, Ge46 2.45, Ge50 2.50", "H77": "Ge53 1.54"}, "loewdin_charges_e": {"Ge53": 0.1, "H77": -0.02, "mean of all atoms": 0.03}, "gap_eV": {"r²SCAN+rVV10": 1.39, "HSE06-D3(BJ)": 1.79}, "band_edges_from_the_vacuum_eV": {"r²SCAN+rVV10": {"highest_filled": -4.93, "lowest_empty": -3.54}, "HSE06-D3(BJ)": {"highest_filled": -5.11, "lowest_empty": -3.32}}, "dipole_e_Å": -0.01}, "the free molecule": {"bonded_neighbours_Å": {"Ru81": "10 C at 2.18 to 2.19", "H111": "C102 1.08"}, "loewdin_charges_e": {"Ru81": 0.63, "H111": 0.21, "mean of all atoms": 0.04}, "homo_lumo_gap_eV": {"r²SCAN+rVV10": 4.27, "HSE06-D3(BJ)": 5.01}}, "the bound molecule": {"bonded_neighbours_Å": {"Ge53": "H77 1.53, Ge45 2.44, Ge46 2.44, Ge50 2.49", "H77": "Ge53 1.53", "Ru81": "10 C at 2.18 to 2.19", "H111": "C102 1.08"}, "loewdin_charges_e": {"Ge53": 0.07, "H77": -0.02, "Ru81": 0.64, "H111": 0.18, "mean of all atoms": 0.03}, "gap_eV": {"r²SCAN+rVV10": 1.38, "HSE06-D3(BJ)": 1.78}, "dipole_e_Å": 0.13}}, "vibrations": {"method": "r²SCAN+rVV10, harmonic, with imaginary wavenumbers written as negative", "moving_atoms": "C14H18Ru", "zero_point_energy_less_the_reactants_eV": 0.0, "wavenumbers_per_cm": [3229, 3228, 3220, 3215, 3209, 3203, 3198, 3193, 3097, 3096, 3090, 3090, 3051, 3027, 3018, 3015, 3012, 2972, 1501, 1499, 1487, 1485, 1483, 1481, 1467, 1459, 1417, 1413, 1404, 1393, 1390, 1387, 1383, 1367, 1329, 1324, 1282, 1280, 1244, 1241, 1228, 1213, 1090, 1076, 1072, 1067, 1059, 1055, 1051, 1049, 1036, 1025, 989, 977, 916, 904, 895, 885, 869, 854, 847, 845, 829, 824, 809, 803, 783, 779, 678, 629, 609, 606, 603, 596, 482, 469, 433, 417, 386, 373, 359, 327, 275, 255, 236, 210, 193, 161, 147, 90, 85, 78, 66, 55, 53, 28, 27, 22, 9]}, "positions_Å": "Ge45 -1.50 4.33 14.00; Ge46 1.32 7.16 13.99; Ge50 -2.32 7.97 15.23; Ge53 -0.56 6.21 15.23; H77 -0.19 5.90 16.68; Ru81 1.20 5.96 19.38; C82 -0.12 7.63 18.90; C83 -0.89 6.61 19.54; C84 -2.13 5.96 19.02; C85 -3.39 6.75 19.39; C86 -0.33 6.43 20.85; C87 0.76 7.33 21.01; C88 0.89 8.08 19.80; H89 -0.30 8.02 17.90; H90 -2.07 5.86 17.93; H91 -2.21 4.94 19.42; H92 -3.49 6.82 20.48; H93 -4.29 6.26 19.00; H94 -3.35 7.76 18.99; H95 -0.69 5.73 21.59; H96 1.38 7.43 21.89; H97 1.63 8.84 19.60; C98 1.99 3.95 19.67; C99 1.41 4.03 18.36; C100 0.32 3.16 17.81; C101 -0.44 2.38 18.87; C102 2.15 5.03 17.65; C103 3.16 5.56 18.51; C104 3.06 4.89 19.76; H105 1.66 3.29 20.46; H106 -0.38 3.78 17.24; H107 0.75 2.46 17.09; H108 -0.84 3.04 19.64; H109 0.20 1.65 19.36; H110 -1.27 1.83 18.42; H111 1.99 5.32 16.62; H112 3.87 6.33 18.25; H113 3.68 5.06 20.63"}, "reactions": [{"sort": "exchange of its EtCp with the face's Ge–H", "equation": "Ge–H* + Ru(EtCp)₂ → Ge–Ru(EtCp)* + EtCpH (path 1 of 2)", "reacting_bonds": {"where_the_path's_search_began": "at a GeH bonded to three Ge, with that group's own hydrogen", "bonds_to_form": ["H79–C102", "Ru81–Ge55"], "bonds_to_break": ["Ge55–H79"], "bonds_free_to_break_or_stay": ["Ru81–C98", "Ru81–C99", "Ru81–C102", "Ru81–C103", "Ru81–C104"]}, "outcome": "Two saddles were found on the path. The product has a lower form, which DFT relaxed from another start, and the way to it wasn't calculated.", "doubts": ["Its rate, and any one energy for its whole equation, let the by-product leave as the product takes its settled form, which has more bonds to the face. No barrier to that was searched for, so the rate is an upper limit."], "values": [{"quantity": "barrier, from the bound molecule to the highest saddle", "eV": {"r²SCAN+rVV10": 1.67, "HSE06-D3(BJ)": 1.87, "optB88-vdW": 1.53, "rev-vdW-DF2": 1.56}, "agreement": "The slab's 4 methods with dispersion span 0.34 eV, or 20% of r²SCAN+rVV10's value."}, {"quantity": "energy of the highest saddle, from the reactants apart", "eV": {"r²SCAN+rVV10": 1.02, "HSE06-D3(BJ)": 1.01, "optB88-vdW": 0.67, "rev-vdW-DF2": 0.95}, "agreement": "The slab's 4 methods with dispersion agree on the sign, and span 0.35 eV, or 34% of r²SCAN+rVV10's value."}, {"quantity": "reaction energy with all the products on the surface, from the reactants apart", "eV": {"r²SCAN+rVV10": 0.81, "HSE06-D3(BJ)": 0.74, "optB88-vdW": 0.47, "rev-vdW-DF2": 0.77}, "agreement": "The slab's 4 methods with dispersion agree on the sign, and span 0.34 eV, or 42% of r²SCAN+rVV10's value."}, {"quantity": "reaction energy with the by-product in the gas, from the reactants apart", "eV": {"r²SCAN+rVV10": 1.74, "HSE06-D3(BJ)": 1.64, "optB88-vdW": 1.43, "rev-vdW-DF2": 1.63}, "agreement": "The slab's 4 methods with dispersion agree on the sign, and span 0.31 eV, or 18% of r²SCAN+rVV10's value."}, {"quantity": "the same, with the product in its settled form", "eV": {"r²SCAN+rVV10": 1.33, "HSE06-D3(BJ)": 1.34, "optB88-vdW": 1.05, "rev-vdW-DF2": 1.22}, "agreement": "The slab's 4 methods with dispersion agree on the sign, and span 0.29 eV, or 22% of r²SCAN+rVV10's value."}, {"quantity": "desorption energy of the by-product, which includes the surface's relaxation afterwards, with no barrier searched for", "eV": {"r²SCAN+rVV10": 0.93, "HSE06-D3(BJ)": 0.91, "optB88-vdW": 0.96, "rev-vdW-DF2": 0.86}, "agreement": "The slab's 4 methods with dispersion agree on the sign, and span 0.10 eV, or 11% of r²SCAN+rVV10's value."}], "notes": ["Where two minima follow each other on the path, the saddle between them wasn't located. They can differ in conformation or in bonding."], "states": [{"state": "the path's start", "is": "a minimum", "energy_eV": -0.6, "lengths_Å": {"H79–C102": 2.85, "Ru81–Ge55": 4.46, "Ge55–H79": 1.53, "Ru81–C98": 2.18, "Ru81–C99": 2.2, "Ru81–C102": 2.19, "Ru81–C103": 2.18, "Ru81–C104": 2.17}, "bonded_neighbours_Å": {"Ge55": "H79 1.53, Ge48 2.44, Ge47 2.45, Ge54 2.49", "H79": "Ge55 1.53", "Ru81": "10 C at 2.17 to 2.20", "C98": "H105 1.08, C104 1.43, C99 1.43, Ru81 2.18", "C99": "C98 1.43, C102 1.43, C100 1.51, Ru81 2.20", "C102": "H111 1.08, C103 1.43, C99 1.43, Ru81 2.19", "C103": "H112 1.08, C102 1.43, C104 1.43, Ru81 2.18", "C104": "H113 1.08, C103 1.43, C98 1.43, Ru81 2.17"}, "loewdin_charges_e": {"Ge55": 0.08, "H79": -0.02, "Ru81": 0.64, "C98": -0.21, "C99": -0.01, "C102": -0.2, "C103": -0.19, "C104": -0.19, "mean of all atoms": 0.03}, "gap_eV": {"r²SCAN+rVV10": 1.39, "HSE06-D3(BJ)": 1.79}, "dipole_e_Å": 0.22}, {"state": "saddle 1", "is": "a saddle", "energy_eV": 0.82, "lengths_Å": {"H79–C102": 2.68, "Ru81–Ge55": 2.91, "Ge55–H79": 1.7, "Ru81–C98": 2.15, "Ru81–C99": 2.22, "Ru81–C102": 2.21, "Ru81–C103": 2.17, "Ru81–C104": 2.13}, "angles_deg": {"Ge55–H79–C102": 89, "Ru81–C102–H79": 42, "H79–Ge55–Ru81": 35, "C98–Ru81–Ge55": 131, "C99–Ru81–Ge55": 93, "C102–Ru81–Ge55": 74, "C103–Ru81–Ge55": 96, "C104–Ru81–Ge55": 135}, "imaginary_wavenumber_per_cm": 99, "bonded_neighbours_Å": {"Ge55": "H79 1.70, Ge47 2.51, Ge48 2.51, Ge54 2.52, Ru81 2.91", "H79": "Ge55 1.70, Ru81 1.80", "Ru81": "H79 1.80, 8 C at 2.13 to 2.39, Ge55 2.91", "C98": "H105 1.08, C99 1.43, C104 1.44, Ru81 2.15", "C99": "C98 1.43, C102 1.43, C100 1.49, Ru81 2.22", "C102": "H111 1.08, C103 1.43, C99 1.43, Ru81 2.21", "C103": "H112 1.08, C102 1.43, C104 1.43, Ru81 2.17", "C104": "H113 1.08, C103 1.43, C98 1.44, Ru81 2.13"}, "loewdin_charges_e": {"Ge55": 0.05, "H79": -0.06, "Ru81": 0.69, "C98": -0.17, "C99": 0.01, "C102": -0.17, "C103": -0.17, "C104": -0.16, "mean of all atoms": 0.03}, "gap_eV": {"r²SCAN+rVV10": 0.94, "HSE06-D3(BJ)": 1.52}, "dipole_e_Å": 0.41, "other_bonds_since_the_reactants": "Ru81–C82 and Ru81–C88 parted"}, {"state": "intermediate 1", "is": "a minimum", "energy_eV": 0.52, "lengths_Å": {"H79–C102": 3.08, "Ru81–Ge55": 2.48, "Ge55–H79": 2.11, "Ru81–C98": 2.21, "Ru81–C99": 2.2, "Ru81–C102": 2.17, "Ru81–C103": 2.18, "Ru81–C104": 2.23}, "other_bonds_since_the_reactants": "H79–Ru81 formed, and Ru81–C82, Ru81–C83 and Ru81–C88 parted"}, {"state": "intermediate 2", "is": "a minimum", "energy_eV": 0.01, "lengths_Å": {"H79–C102": 2.56, "Ru81–Ge55": 2.46, "Ge55–H79": 2.34, "Ru81–C98": 2.94, "Ru81–C99": 2.33, "Ru81–C102": 2.13, "Ru81–C103": 2.3, "Ru81–C104": 2.93}, "other_bonds_since_the_reactants": "H79–Ru81 formed"}, {"state": "saddle 2", "is": "a saddle", "energy_eV": 1.02, "lengths_Å": {"H79–C102": 1.48, "Ru81–Ge55": 2.43, "Ge55–H79": 2.69, "Ru81–C98": 3.5, "Ru81–C99": 3.08, "Ru81–C102": 2.22, "Ru81–C103": 2.26, "Ru81–C104": 3.09}, "angles_deg": {"Ge55–H79–C102": 104, "Ru81–C102–H79": 48, "H79–Ge55–Ru81": 37, "C98–Ru81–Ge55": 129, "C99–Ru81–Ge55": 119, "C102–Ru81–Ge55": 93, "C103–Ru81–Ge55": 92, "C104–Ru81–Ge55": 116}, "imaginary_wavenumber_per_cm": 797, "bonded_neighbours_Å": {"Ge55": "Ru81 2.43, Ge48 2.50, Ge47 2.51, Ge54 2.51", "H79": "Ru81 1.65", "Ru81": "H79 1.65, C82 2.17, C88 2.18, C83 2.19, C102 2.22, C87 2.23, C86 2.26, C103 2.26, Ge55 2.43", "C98": "H105 1.08, C99 1.38, C104 1.42", "C99": "C98 1.38, C102 1.48, C100 1.48", "C102": "H111 1.09, C103 1.46, C99 1.48, Ru81 2.22", "C103": "H112 1.08, C104 1.39, C102 1.46, Ru81 2.26", "C104": "H113 1.08, C103 1.39, C98 1.42"}, "loewdin_charges_e": {"Ge55": -0.07, "H79": 0.08, "Ru81": 0.57, "C98": -0.19, "C99": 0.09, "C102": -0.2, "C103": -0.23, "C104": -0.07, "mean of all atoms": 0.03}, "gap_eV": {"r²SCAN+rVV10": 0.66, "HSE06-D3(BJ)": 1.11}, "dipole_e_Å": 0.78}, {"state": "the path's end", "is": "a minimum", "energy_eV": 0.81, "lengths_Å": {"H79–C102": 1.16, "Ru81–Ge55": 2.46, "Ge55–H79": 2.99, "Ru81–C98": 3.78, "Ru81–C99": 3.42, "Ru81–C102": 2.41, "Ru81–C103": 2.24, "Ru81–C104": 3.22}, "bonded_neighbours_Å": {"Ge55": "Ru81 2.46, Ge48 2.50, Ge47 2.50, Ge54 2.51", "H79": "C102 1.16, Ru81 1.90", "Ru81": "H79 1.90, C88 2.13, C87 2.15, C82 2.15, C83 2.16, C86 2.21, C103 2.24, C102 2.41, Ge55 2.46", "C98": "H105 1.08, C99 1.37, C104 1.43", "C99": "C98 1.37, C100 1.49, C102 1.49", "C102": "H111 1.10, H79 1.16, C99 1.49, C103 1.50, Ru81 2.41", "C103": "H112 1.09, C104 1.38, C102 1.50, Ru81 2.24", "C104": "H113 1.08, C103 1.38, C98 1.43"}, "loewdin_charges_e": {"Ge55": -0.14, "H79": 0.16, "Ru81": 0.56, "C98": -0.17, "C99": 0.07, "C102": -0.24, "C103": -0.23, "C104": -0.09, "mean of all atoms": 0.03}, "gap_eV": {"r²SCAN+rVV10": 0.94, "HSE06-D3(BJ)": 1.42}, "dipole_e_Å": 0.78, "other_bonds_since_the_reactants": "H79–Ru81 formed"}, {"state": "the surface after the step", "is": "a minimum", "lengths_Å": {"Ru81–Ge55": 2.3}, "bonded_neighbours_Å": {"Ge55": "Ru81 2.30, Ge54 2.47, Ge48 2.48, Ge47 2.77", "Ru81": "C88 2.10, C82 2.13, C83 2.19, C87 2.20, C86 2.25, Ge55 2.30, Ge47 2.58"}, "loewdin_charges_e": {"Ge55": -0.04, "Ru81": 0.47, "mean of all atoms": 0.03}, "gap_eV": {"r²SCAN+rVV10": 1.23, "HSE06-D3(BJ)": 1.66}, "band_edges_from_the_vacuum_eV": {"r²SCAN+rVV10": {"highest_filled": -4.43, "lowest_empty": -3.19}, "HSE06-D3(BJ)": {"highest_filled": -4.64, "lowest_empty": -2.98}}, "dipole_e_Å": 0.33, "other_bonds_since_the_reactants": "Ge47–Ru81 formed"}, {"state": "the leaving gas", "is": "a molecule of C₇H₁₀", "lengths_Å": {"H79–C102": 1.1}, "bonded_neighbours_Å": {"H79": "C102 1.10", "C98": "H105 1.08, C99 1.35, C104 1.46", "C99": "C98 1.35, C100 1.49, C102 1.50", "C102": "H111 1.10, H79 1.10, C103 1.50, C99 1.50", "C103": "H112 1.08, C104 1.35, C102 1.50", "C104": "H113 1.08, C103 1.35, C98 1.46"}, "loewdin_charges_e": {"H79": 0.22, "C98": -0.17, "C99": 0.06, "C102": -0.28, "C103": -0.15, "C104": -0.13, "mean of all atoms": 0.04}, "homo_lumo_gap_eV": {"r²SCAN+rVV10": 3.97, "HSE06-D3(BJ)": 4.78}}, {"state": "the settled product", "bonded_neighbours_Å": {"Ge55": "Ge48 2.40, Ge47 2.41, Ge54 2.50, Ru81 2.48", "Ru81": "C86 2.14, C87 2.16, C88 2.17, C82 2.21, C83 2.24, Ge56 2.45, Ge55 2.48, Ge48 2.54"}, "loewdin_charges_e": {"Ge55": -0.13, "Ru81": 0.53, "mean of all atoms": 0.03}, "gap_eV": {"r²SCAN+rVV10": 0.49, "HSE06-D3(BJ)": 0.93}, "dipole_e_Å": 0.44}], "vibrations_at_its_top": {"method": "r²SCAN+rVV10, harmonic, with imaginary wavenumbers written as negative", "moving_atoms": "C14H19Ru", "zero_point_energy_less_the_reactants_eV": -0.07, "wavenumbers_per_cm": [3236, 3223, 3213, 3208, 3204, 3192, 3166, 3108, 3106, 3098, 3092, 3052, 3046, 3026, 3023, 3010, 2990, 2971, 2010, 1548, 1501, 1498, 1491, 1489, 1479, 1468, 1445, 1434, 1426, 1407, 1399, 1394, 1386, 1373, 1361, 1334, 1296, 1284, 1274, 1259, 1243, 1224, 1163, 1133, 1087, 1085, 1081, 1073, 1070, 1064, 1048, 1046, 1036, 1003, 996, 989, 910, 907, 904, 889, 865, 838, 832, 829, 816, 793, 782, 779, 711, 679, 647, 625, 602, 587, 574, 497, 439, 423, 409, 379, 358, 338, 321, 268, 242, 222, 210, 180, 164, 150, 138, 107, 97, 80, 66, 58, 48, 43, 31, 21, 19, -806]}, "positions_Å": {"saddle 2": "Ge47 -1.26 9.84 14.03; Ge48 1.45 12.57 14.08; Ge54 2.34 8.98 15.22; Ge55 0.56 10.73 15.51; H79 0.32 12.46 17.55; Ru81 -0.21 10.92 17.80; C82 1.47 9.90 18.73; C83 0.96 10.87 19.66; C84 1.74 11.97 20.31; C85 2.84 12.59 19.45; C86 -0.37 10.48 20.02; C87 -0.70 9.33 19.28; C88 0.43 8.95 18.48; H89 2.46 9.88 18.31; H90 1.05 12.74 20.65; H91 2.19 11.55 21.22; H92 3.57 11.84 19.14; H93 3.37 13.37 19.99; H94 2.42 13.03 18.54; H95 -1.02 11.03 20.69; H96 -1.66 8.83 19.28; H97 0.50 8.08 17.84; C98 -2.69 13.00 19.13; C99 -1.50 13.56 18.73; C100 -0.70 14.63 19.39; C101 -1.11 14.93 20.83; C102 -1.08 12.94 17.46; C103 -2.12 11.95 17.16; C104 -3.07 12.02 18.18; H105 -3.22 13.22 20.05; H106 0.36 14.37 19.33; H107 -0.79 15.54 18.78; H108 -1.03 14.04 21.45; H109 -2.14 15.28 20.88; H110 -0.46 15.70 21.26; H111 -0.75 13.60 16.65; H112 -2.29 11.50 16.19; H113 -3.97 11.42 18.22", "the surface after the step": "Ge47 -1.48 9.90 14.33; Ge48 1.52 12.60 13.97; Ge54 2.50 8.92 15.25; Ge55 0.87 10.76 15.51; Ru81 -1.14 11.27 16.49; C82 -0.93 11.06 18.60; C83 -1.65 12.27 18.37; C84 -1.22 13.64 18.80; C85 0.11 14.10 18.20; C86 -2.90 11.91 17.75; C87 -2.92 10.52 17.55; C88 -1.69 9.97 18.05; H89 0.04 10.98 19.08; H90 -2.01 14.36 18.54; H91 -1.15 13.65 19.89; H92 0.91 13.40 18.43; H93 0.39 15.08 18.58; H94 0.03 14.17 17.11; H95 -3.67 12.60 17.46; H96 -3.72 9.96 17.09; H97 -1.42 8.93 18.09"}}, {"sort": "exchange of its EtCp with the face's Ge–H", "equation": "Ge–H* + Ru(EtCp)₂ → Ge–Ru(EtCp)* + EtCpH (path 2 of 2)", "reacting_bonds": {"where_the_path's_search_began": "at a GeH bonded to three Ge, with that group's own hydrogen", "bonds_to_form": ["H79–C99", "Ru81–Ge55"], "bonds_to_break": ["Ge55–H79"], "bonds_free_to_break_or_stay": ["Ru81–C98", "Ru81–C99", "Ru81–C102", "Ru81–C103", "Ru81–C104"]}, "outcome": "Two saddles were found on the path. Another proposed path has a saddle 0.11 eV lower in r²SCAN+rVV10, but was passed over, as its product was poorer or its other stages higher or not found. The product has a lower form, which DFT relaxed from another start, and the way to it wasn't calculated.", "doubts": ["Its rate, and any one energy for its whole equation, let the by-product leave as the product takes its settled form, which has more bonds to the face. No barrier to that was searched for, so the rate is an upper limit."], "values": [{"quantity": "barrier, from the bound molecule to the highest saddle", "eV": {"r²SCAN+rVV10": 1.5, "HSE06-D3(BJ)": 1.66, "optB88-vdW": 1.39, "rev-vdW-DF2": 1.42}, "agreement": "The slab's 4 methods with dispersion span 0.27 eV, or 18% of r²SCAN+rVV10's value."}, {"quantity": "energy of the highest saddle, from the reactants apart", "eV": {"r²SCAN+rVV10": 0.84, "HSE06-D3(BJ)": 0.8, "optB88-vdW": 0.53, "rev-vdW-DF2": 0.81}, "agreement": "The slab's 4 methods with dispersion agree on the sign, and span 0.31 eV, or 37% of r²SCAN+rVV10's value."}, {"quantity": "reaction energy with all the products on the surface, from the reactants apart", "eV": {"r²SCAN+rVV10": 0.64, "HSE06-D3(BJ)": 0.55, "optB88-vdW": 0.32, "rev-vdW-DF2": 0.62}, "agreement": "The slab's 4 methods with dispersion agree on the sign, and span 0.32 eV, or 50% of r²SCAN+rVV10's value."}, {"quantity": "reaction energy with the by-product in the gas, from the reactants apart", "eV": {"r²SCAN+rVV10": 1.89, "HSE06-D3(BJ)": 1.8, "optB88-vdW": 1.55, "rev-vdW-DF2": 1.76}, "agreement": "The slab's 4 methods with dispersion agree on the sign, and span 0.34 eV, or 18% of r²SCAN+rVV10's value."}, {"quantity": "the same, with the product in its settled form", "eV": {"r²SCAN+rVV10": 1.49, "HSE06-D3(BJ)": 1.49, "optB88-vdW": 1.18, "rev-vdW-DF2": 1.36}, "agreement": "The slab's 4 methods with dispersion agree on the sign, and span 0.31 eV, or 21% of r²SCAN+rVV10's value."}, {"quantity": "desorption energy of the by-product, which includes the surface's relaxation afterwards, with no barrier searched for", "eV": {"r²SCAN+rVV10": 1.25, "HSE06-D3(BJ)": 1.25, "optB88-vdW": 1.23, "rev-vdW-DF2": 1.15}, "agreement": "The slab's 4 methods with dispersion agree on the sign, and span 0.10 eV, or 8% of r²SCAN+rVV10's value."}], "notes": ["Where two minima follow each other on the path, the saddle between them wasn't located. They can differ in conformation or in bonding."], "states": [{"state": "saddle 2", "is": "a saddle", "energy_eV": 0.84, "lengths_Å": {"H79–C99": 1.5, "Ru81–Ge55": 2.44, "Ge55–H79": 3.08, "Ru81–C98": 2.92, "Ru81–C99": 2.3, "Ru81–C102": 2.12, "Ru81–C103": 2.29, "Ru81–C104": 2.93}, "angles_deg": {"Ge55–H79–C99": 101, "Ru81–C99–H79": 46, "H79–Ge55–Ru81": 32, "C98–Ru81–Ge55": 129, "C99–Ru81–Ge55": 102, "C102–Ru81–Ge55": 79, "C103–Ru81–Ge55": 100, "C104–Ru81–Ge55": 128}, "imaginary_wavenumber_per_cm": 735, "bonded_neighbours_Å": {"Ge55": "Ru81 2.44, Ge47 2.51, Ge48 2.51, Ge54 2.52", "H79": "Ru81 1.66", "Ru81": "H79 1.66, 8 C at 2.12 to 2.32, Ge55 2.44", "C98": "H105 1.08, C104 1.35, C99 1.51", "C99": "C102 1.46, C98 1.51, C100 1.51, Ru81 2.30", "C102": "H111 1.08, C103 1.41, C99 1.46, Ru81 2.12", "C103": "H112 1.08, C102 1.41, C104 1.48, Ru81 2.29", "C104": "H113 1.08, C98 1.35, C103 1.48"}, "loewdin_charges_e": {"Ge55": -0.02, "H79": 0.05, "Ru81": 0.64, "C98": -0.17, "C99": 0.01, "C102": -0.16, "C103": -0.19, "C104": -0.12, "mean of all atoms": 0.03}, "gap_eV": {"r²SCAN+rVV10": 1.34, "HSE06-D3(BJ)": 1.74}, "dipole_e_Å": 0.77}, {"state": "the path's end", "is": "a minimum", "energy_eV": 0.64, "lengths_Å": {"H79–C99": 1.18, "Ru81–Ge55": 2.48, "Ge55–H79": 3.54, "Ru81–C98": 3.18, "Ru81–C99": 2.48, "Ru81–C102": 2.1, "Ru81–C103": 2.29, "Ru81–C104": 3.05}, "bonded_neighbours_Å": {"Ge55": "Ru81 2.48, Ge47 2.51, Ge54 2.52, Ge48 2.52", "H79": "C99 1.18, Ru81 1.93", "Ru81": "H79 1.93, 8 C at 2.10 to 2.48, Ge55 2.48", "C98": "H105 1.08, C104 1.34, C99 1.51", "C99": "H79 1.18, C102 1.51, C98 1.51, C100 1.52, Ru81 2.48", "C102": "H111 1.08, C103 1.41, C99 1.51, Ru81 2.10", "C103": "H112 1.08, C102 1.41, C104 1.47, Ru81 2.29", "C104": "H113 1.08, C98 1.34, C103 1.47"}, "loewdin_charges_e": {"Ge55": -0.06, "H79": 0.13, "Ru81": 0.64, "C98": -0.18, "C99": -0.05, "C102": -0.18, "C103": -0.21, "C104": -0.12, "mean of all atoms": 0.03}, "gap_eV": {"r²SCAN+rVV10": 1.32, "HSE06-D3(BJ)": 1.74}, "dipole_e_Å": 0.79, "other_bonds_since_the_reactants": "H79–Ru81 formed"}, {"state": "the surface after the step", "is": "a minimum", "lengths_Å": {"Ru81–Ge55": 2.3}, "bonded_neighbours_Å": {"Ge55": "Ru81 2.30, Ge54 2.47, Ge48 2.48, Ge47 2.77", "Ru81": "C88 2.11, C82 2.14, C83 2.19, C87 2.21, C86 2.25, Ge55 2.30, Ge47 2.57"}, "loewdin_charges_e": {"Ge55": -0.04, "Ru81": 0.47, "mean of all atoms": 0.03}, "gap_eV": {"r²SCAN+rVV10": 1.22, "HSE06-D3(BJ)": 1.65}, "band_edges_from_the_vacuum_eV": {"r²SCAN+rVV10": {"highest_filled": -4.43, "lowest_empty": -3.2}, "HSE06-D3(BJ)": {"highest_filled": -4.64, "lowest_empty": -2.98}}, "dipole_e_Å": 0.33, "other_bonds_since_the_reactants": "Ge47–Ru81 formed"}, {"state": "the settled product", "bonded_neighbours_Å": {"Ge55": "Ge48 2.40, Ge47 2.41, Ge54 2.50, Ru81 2.48", "Ru81": "C86 2.14, C87 2.16, C88 2.17, C82 2.21, C83 2.24, Ge56 2.45, Ge55 2.48, Ge48 2.54"}, "loewdin_charges_e": {"Ge55": -0.13, "Ru81": 0.53, "mean of all atoms": 0.03}, "gap_eV": {"r²SCAN+rVV10": 0.49, "HSE06-D3(BJ)": 0.93}, "dipole_e_Å": 0.44}]}, {"sort": "scission of its Ru–EtCp bond", "equation": "Ru(EtCp)₂ → Ru(EtCp)* + EtCp*, with further changes of bonds", "reacting_bonds": {"where_the_path's_search_began": "with the molecule's Ru brought to a Ge atom bonded to four Ge, and its C to a GeH bonded to three Ge", "bonds_to_form": ["Ru81–Ge41", "C87–Ge52"], "bonds_to_break": ["Ru81–C82", "Ru81–C83", "Ru81–C86", "Ru81–C87", "Ru81–C88"]}, "outcome": "Three saddles were found on the path. The product has a lower form, which a learned potential found and DFT relaxed, and the way to it wasn't calculated. The reaction energy is that form's.", "doubts": ["Some of these results are doubtful; see the notes after them."], "values": [{"quantity": "barrier, from the bound molecule to the highest saddle", "eV": {"r²SCAN+rVV10": 3.2, "HSE06-D3(BJ)": 3.41, "optB88-vdW": 2.97, "rev-vdW-DF2": 3.0}, "agreement": "The slab's 4 methods with dispersion span 0.44 eV, or 14% of r²SCAN+rVV10's value."}, {"quantity": "energy of the highest saddle, from the reactants apart", "eV": {"r²SCAN+rVV10": 2.54, "HSE06-D3(BJ)": 2.56, "optB88-vdW": 2.11, "rev-vdW-DF2": 2.38}, "agreement": "The slab's 4 methods with dispersion agree on the sign, and span 0.45 eV, or 18% of r²SCAN+rVV10's value."}, {"quantity": "reaction energy with all the products on the surface, from the reactants apart", "eV": {"r²SCAN+rVV10": 0.37, "HSE06-D3(BJ)": 0.3, "optB88-vdW": 0.01, "rev-vdW-DF2": 0.34}, "agreement": "The slab's 4 methods with dispersion agree on the sign, and span 0.36 eV, or 97% of r²SCAN+rVV10's value."}], "notes": ["Where two minima follow each other on the path, the saddle between them wasn't located. They can differ in conformation or in bonding."], "states": [{"state": "saddle 2", "is": "a saddle", "energy_eV": 2.54, "lengths_Å": {"Ru81–Ge41": 3.04, "C87–Ge52": 2.15, "Ru81–C82": 2.33, "Ru81–C83": 3.36, "Ru81–C86": 3.91, "Ru81–C87": 3.5, "Ru81–C88": 2.37}, "angles_deg": {"C82–Ru81–Ge41": 126, "C83–Ru81–Ge41": 115, "C86–Ru81–Ge41": 97, "C87–Ru81–Ge41": 85, "C88–Ru81–Ge41": 97, "Ru81–C87–Ge52": 108}, "imaginary_wavenumber_per_cm": 45, "bonded_neighbours_Å": {"Ge41": "Ge49 2.46, Ge36 2.50, Ge56 2.55, Ge33 2.56, Ru81 3.04", "Ge52": "H76 1.59, C87 2.15, Ge44 2.46, Ge45 2.56, Ge49 2.80", "Ru81": "H80 1.64, C104 2.16, C98 2.17, C99 2.21, C103 2.24, C102 2.25, C82 2.33, C88 2.37, Ge56 2.42, Ge41 3.04", "C82": "H89 1.08, C88 1.41, C83 1.46, Ru81 2.33", "C83": "C86 1.36, C82 1.46, C84 1.49", "C86": "H95 1.08, C83 1.36, C87 1.47", "C87": "H96 1.10, C86 1.47, C88 1.49, Ge52 2.15", "C88": "H97 1.08, C82 1.41, C87 1.49, Ru81 2.37"}, "loewdin_charges_e": {"Ge41": -0.02, "Ge52": 0.27, "Ru81": 0.61, "C82": -0.17, "C83": 0.03, "C86": -0.14, "C87": -0.28, "C88": -0.21, "mean of all atoms": 0.03}, "gap_eV": {"r²SCAN+rVV10": 0.66, "HSE06-D3(BJ)": 1.05}, "dipole_e_Å": 0.69, "other_bonds_since_the_reactants": "Ge56–Ru81 and H80–Ru81 formed, and Ge56–H80 parted"}, {"state": "the settled product", "bonded_neighbours_Å": {"Ge41": "Ge33 2.43, Ge36 2.46, Ge49 2.46, Ge56 2.52, Ru81 2.66", "Ge52": "H76 1.54, C87 2.02, Ge45 2.45, Ge44 2.46", "Ru81": "H80 1.60, C102 2.18, C99 2.19, C98 2.23, C103 2.25, C104 2.30, Ge56 2.39, Ge49 2.43, Ge41 2.66", "C82": "H89 1.08, C88 1.36, C83 1.45", "C83": "C86 1.36, C82 1.45, C84 1.49", "C86": "H95 1.08, C83 1.36, C87 1.48", "C87": "H96 1.09, C86 1.48, C88 1.48, Ge52 2.02", "C88": "H97 1.08, C82 1.36, C87 1.48"}, "loewdin_charges_e": {"Ge41": -0.04, "Ge52": 0.36, "Ru81": 0.49, "C82": -0.17, "C83": 0.04, "C86": -0.18, "C87": -0.26, "C88": -0.14, "mean of all atoms": 0.03}, "gap_eV": {"r²SCAN+rVV10": 1.29, "HSE06-D3(BJ)": 1.67}, "dipole_e_Å": 0.39}], "notes_on_the_results": {"doubts": ["By intermediate 1, Ge56–H80 parted too. The energies include that.", "By intermediate 3, Ge49–Ge52 parted too. The energies include that.", "Another proposed path, which might be lower, came to nothing in DFT. The path has a hump, at which no saddle was found."]}}], "rates": {"about": "Rates are by transition-state theory, from each named method's energies on r²SCAN+rVV10's structures, with a value for each temperature. The spread is the range of the methods' logarithms. rev-vdW-DF2 and optB88-vdW are close kin, so their agreement shows little. Gases are ideal, with their translation, rigid rotation, symmetry number and spin. Calculated vibrations are r²SCAN+rVV10's harmonic ones, of the whole molecule and of the surface's light atoms that it engages. A small imaginary one counts as real, and any under 50 cm⁻¹ is raised to that. Estimated vibrations come from a rule of ours, which turns a gas's rigid motions into soft vibrations and is fitted to calculated ones, so their prefactors are only typical ones. On 919 calculated states, most of them outside that fit, it misses the free energy's thermal part by 12% on average (about 13-fold in a rate at 280 °C), and by far more with bulky ligands, so it's shifted to match a like calculated state where there is one. Every site is taken to cover 0.2 nm², to match the calculated one, to ignore its neighbours and to trap each molecule that strikes it while it's empty. Desorption follows from that by detailed balance. “At once” marks a constant over kT/h, about 10¹³ s⁻¹, where this theory fails and no spread is given. A reaction's rate is how fast an unreacted site is converted for good, if that were its only reaction. A product can fall back until its by-product leaves, or until a further step uses it up, which is assumed to take a second. Only the time that a site spends unreacted is counted, so a rate can exceed that step's. The rate includes the wait for a molecule, so it can't exceed the collisions, and methods that all reach that limit may still differ on the barrier. Tunnelling, other conformers and a weakly bound molecule's free gliding are left out, so the spread isn't the whole error. These are single steps on an ideal face, and not rates of growth.", "celsius": [150, 250, 350, 450], "gas_pressure_Pa": 10, "log10_collisions_with_a_site_per_second": [4.2, 4.1, 4.1, 4.1], "the_whole_molecule": {"vibrations": "calculated", "entropy_of_adsorption_J_per_mol_K_at_250_C_and_1_bar": -180, "desorption": {"log10_prefactor_per_second_at_250_C": 17.3, "arrhenius_activation_energy_eV_at_250_C": {"r²SCAN+rVV10": 0.56, "rev-vdW-DF2": 0.51, "optB88-vdW": 0.76, "HSE06-D3(BJ)": 0.75, "ωB97M-V": 0.7}, "log10_rate_constant_per_second": {"r²SCAN+rVV10": [10.6, 11.9, 12.8, "at once"], "rev-vdW-DF2": [11.2, 12.4, "at once", "at once"], "optB88-vdW": [8.3, 10.0, 11.2, 12.0], "HSE06-D3(BJ)": [8.3, 10.1, 11.2, 12.0], "ωB97M-V": [8.9, 10.5, 11.6, 12.3], "spread": [2.9, 2.4, null, null]}}, "log10_share_of_sites_taken_if_it_did_not_react": {"r²SCAN+rVV10": [-6.5, -7.8, -8.7, -9.3], "rev-vdW-DF2": [-7.0, -8.2, -9.1, -9.6], "optB88-vdW": [-4.1, -5.9, -7.1, -7.9], "HSE06-D3(BJ)": [-4.1, -5.9, -7.1, -7.9], "ωB97M-V": [-4.7, -6.4, -7.5, -8.3], "spread": [2.9, 2.3, 2.0, 1.7]}}, "reactions": [{"equation": "Ge–H* + Ru(EtCp)₂ → Ge–Ru(EtCp)* + EtCpH (path 1 of 2)", "vibrations": "calculated", "over_its_transition_state_from_the_bound_molecule": {"log10_prefactor_per_second_at_250_C": 13.7, "arrhenius_activation_energy_eV_at_250_C": {"r²SCAN+rVV10": 1.65, "rev-vdW-DF2": 1.54, "optB88-vdW": 1.5, "HSE06-D3(BJ)": 1.84}, "log10_rate_constant_per_second": {"r²SCAN+rVV10": [-5.9, -2.2, 0.4, 2.2], "rev-vdW-DF2": [-4.6, -1.1, 1.3, 3.0], "optB88-vdW": [-4.2, -0.7, 1.6, 3.3], "HSE06-D3(BJ)": [-8.2, -4.0, -1.2, 0.9], "spread": [4.0, 3.3, 2.8, 2.4]}}, "log10_reverse_rate_constant_per_second": {"r²SCAN+rVV10": [11.2, 11.6, 11.8, 12.0], "rev-vdW-DF2": [11.6, 11.9, 12.1, 12.2], "optB88-vdW": [11.3, 11.6, 11.9, 12.0], "HSE06-D3(BJ)": [10.4, 10.9, 11.2, 11.5], "spread": [1.2, 1.0, 0.9, 0.7]}, "log10_chance_that_a_colliding_molecule_reacts_before_it_leaves": {"r²SCAN+rVV10": [-16.7, -14.1, -12.4, -11.1], "rev-vdW-DF2": [-15.9, -13.5, -11.9, -10.7], "optB88-vdW": [-13.0, -10.9, -9.6, -8.7], "HSE06-D3(BJ)": [-16.7, -14.1, -12.4, -11.1], "spread": [3.7, 3.2, 2.8, 2.4]}, "log10_rate_per_site_per_second_if_it_were_the_only_reaction": {"r²SCAN+rVV10": [-12.6, -10.0, -8.3, -7.1], "rev-vdW-DF2": [-11.7, -9.4, -7.8, -6.6], "optB88-vdW": [-8.8, -6.8, -5.5, -4.7], "HSE06-D3(BJ)": [-12.6, -10.0, -8.3, -7.1], "spread": [3.8, 3.2, 2.8, 2.4]}}, {"equation": "Ge–H* + Ru(EtCp)₂ → Ge–Ru(EtCp)* + EtCpH (path 2 of 2)", "vibrations": "calculated and estimated", "over_its_transition_state_from_the_bound_molecule": {"log10_prefactor_per_second_at_250_C": 12.6, "log10_rate_constant_per_second": {"r²SCAN+rVV10": [-5.2, -1.8, 0.5, 2.2], "rev-vdW-DF2": [-4.2, -1.0, 1.2, 2.7], "optB88-vdW": [-3.8, -0.7, 1.4, 3.0], "HSE06-D3(BJ)": [-7.0, -3.3, -0.7, 1.1], "spread": [3.2, 2.6, 2.1, 1.9]}}, "log10_rate_per_site_per_second_if_it_were_the_only_reaction": {"r²SCAN+rVV10": [-13.9, -10.4, -8.4, -7.2], "rev-vdW-DF2": [-12.4, -9.5, -7.9, -6.9], "optB88-vdW": [-10.2, -7.5, -5.9, -5.0], "HSE06-D3(BJ)": [-14.0, -10.5, -8.3, -7.0], "spread": [3.8, 3.0, 2.5, 2.2]}}, {"equation": "Ru(EtCp)₂ → Ru(EtCp)* + EtCp*, with further changes of bonds", "vibrations": "calculated and estimated", "over_its_transition_state_from_the_bound_molecule": {"log10_prefactor_per_second_at_250_C": 13.7, "log10_rate_constant_per_second": {"r²SCAN+rVV10": [-24.0, -16.8, -11.9, -8.4], "rev-vdW-DF2": [-21.7, -14.9, -10.3, -7.0], "optB88-vdW": [-21.3, -14.6, -10.1, -6.8], "HSE06-D3(BJ)": [-26.6, -18.9, -13.7, -9.9], "spread": [5.3, 4.3, 3.6, 3.1]}}, "log10_rate_per_site_per_second_if_it_were_the_only_reaction": {"r²SCAN+rVV10": [-30.5, -24.6, -20.6, -17.7], "rev-vdW-DF2": [-28.7, -23.2, -19.4, -16.6], "optB88-vdW": [-25.4, -20.5, -17.2, -14.7], "HSE06-D3(BJ)": [-30.8, -24.8, -20.8, -17.8], "spread": [5.4, 4.3, 3.6, 3.1]}}]}, "run_times": ["placing of the adsorbate's starts, by geometry alone: 5 s on 4 vCPUs (Intel Xeon).", "relaxations with a learned potential, and not DFT, 2 runs (113 atoms): 2 to 44 s each on one shared H100.", "anneals by molecular dynamics, and relaxations with a learned potential, and not DFT, 4 runs (96 to 113 atoms): 11 to 42 s each on one shared H100.", "search for poses with the learned potential PET-MAD-S 1.6.0 and D3 (113 atoms): 1,792 s on 16 vCPUs (AMD EPYC).", "r²SCAN+rVV10 relaxation, with the learned potential PET-MAD choosing the steps, 16 runs (80 to 113 atoms): 52 to 839 s each on 16 vCPUs (AMD EPYC, Intel Xeon).", "r²SCAN+rVV10 single point, with a search for lower electronic states, 30 runs (80 to 113 atoms): 102 to 1,230 s each on 16 vCPUs (AMD EPYC, Intel Xeon).", "r²SCAN+rVV10 relaxation of a molecule in the DFT code, with the learned potential PET-MAD choosing the steps (33 atoms): 253 s on 16 vCPUs (AMD EPYC).", "r²SCAN+rVV10 single point of a molecule in the DFT code, with a search for lower electronic states (33 atoms): 33 s on 16 vCPUs (AMD EPYC).", "search for the step's paths with the learned potential PET-MAD and D3(BJ), 2 runs (113 atoms): 5,324 to 13,901 s each on 16 vCPUs (AMD EPYC).", "first guesses at the step's saddles with the learned potential PET-MAD and D3(BJ), 2 runs (113 atoms): 534 to 628 s each on 16 vCPUs (AMD EPYC).", "searches for saddles and their ends with a learned potential, and not DFT, 6 runs (113 atoms): 10 to 790 s each on one shared H100.", "turning groups about their bonds, with no energies, 2 runs: 3 to 4 s each on 4 vCPUs (AMD EPYC, Intel Xeon).", "checks of the proposed structures with the learned potential PET-MAD and D3(BJ), 2 runs (113 atoms): 235 to 304 s each on 8 vCPUs (AMD EPYC).", "r²SCAN+rVV10 search for saddles and their ends in the DFT code, with the learned potential PET-MAD choosing the steps, 3 runs (113 atoms): 3,197 to 24,603 s each on 32 vCPUs (Intel Xeon).", "r²SCAN+rVV10 relaxation of a molecule in the DFT code, with the learned potential PET-MAD choosing the steps, 2 runs (17 atoms): 20 to 22 s each on 8 vCPUs (AMD EPYC).", "r²SCAN+rVV10 single point of a molecule in the DFT code, with a search for lower electronic states, 2 runs (17 atoms): 39 to 40 s each on 8 vCPUs (AMD EPYC).", "rev-vdW-DF2 single point of a molecule in the DFT code, with a search for lower electronic states (33 atoms): 31 s on 16 vCPUs (Intel Xeon).", "optB88-vdW single point of a molecule in the DFT code, with a search for lower electronic states (33 atoms): 23 s on 16 vCPUs (AMD EPYC).", "HSE06-D3(BJ) single point of a molecule in the DFT code, with a search for lower electronic states (33 atoms): 11 s on one H200.", "rev-vdW-DF2 single point of a molecule in the DFT code, with a search for lower electronic states, 2 runs (17 atoms): 23 to 31 s each on 8 vCPUs (AMD EPYC).", "optB88-vdW single point of a molecule in the DFT code, with a search for lower electronic states, 2 runs (17 atoms): 23 to 87 s each on 8 vCPUs (AMD EPYC, Intel Xeon).", "HSE06-D3(BJ) single point of a molecule in the DFT code, with a search for lower electronic states, 2 runs (17 atoms): 31 to 116 s each on 8 vCPUs (AMD EPYC, Intel Xeon).", "rev-vdW-DF2 single point, with a search for lower electronic states, 4 runs (80 to 113 atoms): 121 to 213 s each on 16 vCPUs (AMD EPYC, Intel Xeon).", "optB88-vdW single point, with a search for lower electronic states, 4 runs (80 to 113 atoms): 105 to 221 s each on 16 vCPUs (AMD EPYC, Intel Xeon).", "HSE06-D3(BJ) single point, with a search for lower electronic states, 4 runs (80 to 113 atoms): 504 to 1,189 s each on 16 vCPUs (AMD EPYC, Intel Xeon).", "rev-vdW-DF2 single points on 5 structures in the DFT code, with a search for lower electronic states, 3 runs (113 atoms): 631 to 2,435 s each on 16 vCPUs (AMD EPYC, Intel Xeon).", "optB88-vdW single points on 5 structures in the DFT code, with a search for lower electronic states, 3 runs (113 atoms): 754 to 2,826 s each on 16 vCPUs (AMD EPYC, Intel Xeon).", "HSE06-D3(BJ) single points on 5 structures in the DFT code, with a search for lower electronic states, 2 runs (113 atoms): 4,082 to 8,363 s each on 16 vCPUs (AMD EPYC, Intel Xeon).", "a run of the DFT code that needed more memory, 3 runs (113 atoms): 1,408 to 7,413 s each on 16 vCPUs (Intel Xeon).", "ωB97M-V single point, with a search for lower electronic states, 2 runs (113 atoms): 4,294 to 5,521 s each on 32 vCPUs (Intel Xeon).", "HSE06-D3(BJ) single points on 5 structures in the DFT code, with a search for lower electronic states (113 atoms): 6,817 s on 32 vCPUs (Intel Xeon).", "r²SCAN+rVV10 force constants by finite differences in the DFT code, 16 runs (33 to 113 atoms): 137 to 4,789 s each on 16 vCPUs (AMD EPYC, Intel Xeon).", "ωB97M-V single point, with a search for lower electronic states (80 atoms): 4,054 s on 16 vCPUs (Intel Xeon).", "ωB97M-V single point of a molecule in the DFT code, with a search for lower electronic states (33 atoms): 17 s on one H200.", "r²SCAN+rVV10 force constants by finite differences in the DFT code (17 atoms): 498 s on 8 vCPUs (AMD EPYC)."]}